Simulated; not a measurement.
{"formula": "Y10NiAl3", "space_group": "P6_3/mmc", "property": "surface energy and work function", "of": {"face": "(1 0 -1 1)", "terminations": ["2 Y, with 2 Y at 0.41 Å and 3 Y at 0.93 Å beneath it as cut", "Y, with 2 Al at 0.18 Å beneath it as cut"]}, "method": {"name": "r²SCAN on a slab", "program": "dft", "known_error": "In our r²SCAN tests on four faces of Fe and Ni, work functions were 0.25 to 1.0 eV too low, and Fe's mean surface energy matched measurement; other magnets' are untested."}, "notes": ["The slab was started in the crystal's magnetic order, and no other was tried at the face.", "The surface stress is rough: in our test on one face of a metal, it went from 0.8 to 1.9 N/m with the mesh and the thickness.", "The slab's two sides differ, so its energy and stress are their means, and any pair of numbers is in the order of the terminations.", "The slab is bare and stoichiometric. A learned potential (PET-OMat) chose its cut and starting positions, from which r²SCAN relaxed it, with its middle held. A reconstruction may have been missed, and no other thickness was tried."], "caution": "The crystal's structure or ground state is in some doubt; see the notes after the results.", "structure": {"cell": {"a": 9.696, "c": 9.453}, "sites": [["Y", "2a", 0, 0, 0], ["Y", "6h", 0.5438, 0.0876, 0.25], ["Y", "12k", 0.2076, 0.4152, 0.0641], ["Ni", "2c", "1/3", "2/3", 0.25], ["Al", "6h", 0.883, 0.766, 0.25]], "relaxed_in": "r²SCAN", "starting_structure": "a calculated one from the Materials Cloud three-dimensional crystals database, as copied in the data set Massive Atomic Diversity", "slab": {"atoms": 56, "thickness_A": 12.6, "surface_cell": {"a": 9.7, "b": 13.54, "gamma": 69.0}}}, "values": {"mean_surface_energy_J_per_m2": 1.17, "work_function_eV": [2.91, 3.16], "mean_tensile_surface_stress_averaged_over_directions_N_per_m": 1.0, "outer_atoms_move_out_from_slab_middle_A": [{"Y": -0.14}, {"Y": -0.14}]}, "ground_state": {"method": "r²SCAN", "program": "dft", "energy_above_hull_meV_per_atom": 4, "magnetic_order": "ferromagnetic", "kind_of_order_is_decided_in_this_method": false}, "notes_on_the_results": {"notes": ["The cut breaks 23.7 Y–Y (3.52 to 3.69 Å), 13.1 Y–Al (3.07 to 3.50 Å) and 1.6 Y–Ni (2.75 to 3.54 Å) bonds per nm², for the two new faces together.", "Another cut of this face gives 1.17 J/m², as the mean of its two sides.", "The remaining notes are on the crystal's structure and ground state.", "The magnetic order is undecided, since the lowest states are too close to rank with confidence. DFT often gives a metal weak moments that the real one lacks, so this one's may not be real."]}, "run_times": {"this_property": ["The learned potential PET-OMat, first guess at the structure, which DFT may not use (28 atoms): 8 s on 4 vCPUs (AMD EPYC).", "The learned potential PET-OMat, screening and relaxations of candidate slabs, 4 runs: from 24 s (at most 96 atoms, 1 face) to 2.1 min (at most 143 atoms, 6 faces) on 16 vCPUs, summing to 5.4 min.", "r²SCAN relaxation in a fixed cell, 5 runs (56 atoms, 16 k-points, spin-polarised, cell with vacuum): from 3.5 min (6 steps) to 19 min (7 steps) on 16 vCPUs (AMD EPYC), summing to 45 min.", "r²SCAN single point, 8 runs (spin-polarised): from 87 s (28 atoms, 252 k-points) to 13 min (56 atoms, 36 k-points, cell with vacuum) on 16 vCPUs (AMD EPYC), summing to 55 min.", "Together these used 28 vCPU-hours.", "These runs were for 5 cuts of its faces together."]}}